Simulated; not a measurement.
{"formula": "Cs2NiF6", "space_group": "Fm-3m", "property": "effective masses", "method": {"name": "r²SCAN+U without spin–orbit coupling or phonons, as the bare bands' conductivity masses, averaged over each edge's carriers at 300 K", "program": "The DFT code and BoltzTraP2 26.3.1", "known_error": "We have no test on bands as narrow as its electrons' and holes', whose masses depend strongly on the functional and the U, and whose real carriers often hop as small polarons."}, "notes": ["The distance to the next band is the least at one k-point, among the states within 0.1 eV of the edge.", "The remaining notes are on the crystal's structure and ground state.", "In a compound of low-spin Fe, Co or Ni without moments, the gap in r²SCAN+U can be too wide as well as too narrow."], "structure": {"cell": {"a": 8.896}, "sites": [["Cs", "8c", 0.25, 0.25, 0.25], ["Ni", "4a", 0, 0, 0], ["F", "24e", 0.2003, 0, 0]], "relaxed_in": "r²SCAN+U (U = 2.4 eV on Ni)", "starting_structure": "a calculated one from the Materials Project"}, "values": {"electron_mass_mₑ": 9.9, "electron_density_of_states_mass_mₑ": 13, "effective_density_of_conduction_states_at_300_K_per_cm3": 1.2e+21, "conduction_bottom_at": "X", "distance_to_the_next_conduction_band_eV": 0.02, "hole_mass_mₑ": 9.0, "hole_density_of_states_mass_mₑ": 16, "effective_density_of_valence_states_at_300_K_per_cm3": 1.6e+21, "valence_top_at": "Γ", "distance_to_the_next_valence_band_eV": 0.0}, "ground_state": {"method": "r²SCAN+U", "program": "dft", "energy_above_hull_meV_per_atom": 0, "magnetic_order": "none"}, "notes_on_the_results": {"notes": ["Three bands meet at the valence top."]}, "run_times": {"this_property": ["r²SCAN+U single point with band energies, 3 runs (9 atoms, 6×6×6 k-mesh): from 6 s (bands at 6 k-points) to 19 s (bands at 118 k-points) on 4 vCPUs (AMD EPYC), summing to 34 s.", "r²SCAN+U single point with band energies, 2 runs (9 atoms, 6×6×6 k-mesh, bands at 320 k-points): 9 to 13 s each on 16 vCPUs (AMD EPYC).", "BoltzTraP2, band interpolation and Boltzmann transport (9 atoms, 11 bands, 104 irreducible k-points): 11 s on 4 vCPUs (Intel Xeon).", "Together these used 8.9 vCPU-minutes."]}}